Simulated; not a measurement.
{"property": "XPS core-level shifts at a defect", "host": "zinc-blende ZnS", "formula": "ZnS", "space_group": "F-43m", "defect": "Al on a site of Zn next to Al on a site of Zn", "symbol": "Al_Zn–Al_Zn(0)", "charge": 0, "series": ["Core-level shifts of Al in zinc-blende ZnS", "Core-level shifts of the host's atoms around a guest on a site of Zn next to Al on a site of Zn in zinc-blende ZnS"], "method": "Every value is calculated by DFT, and not measured, in the plane-wave PAW program VASP 6.6.1. The cell has 216 sites, on a lattice from r²SCAN in our DFT code, with one mean-value k-point, a cutoff of 320 eV, a finer grid for the density than usual and the PAW files Al_GW, S_GW and Zn. The start is the lowest state of this charge in an earlier search of many sites, shapes and spins, in r²SCAN and HSE06. Its relaxation is in the meta-GGA r²SCAN, as a closed shell. That state's bonds, charges and core levels are used to choose at most three atoms, within 5.5 Å of the defect. On that structure, r²SCAN, the screened hybrid HSE06 and the GGA PBEsol give each one's binding energy as the difference of two total energies (ΔSCF), without and with a whole core hole. Its electron leaves the cell, the valence electrons relax, and the atoms and the other core electrons are held. The hole has no spin, and there is no spin–orbit coupling. Such an energy holds a constant of the PAW file, so only its shift is given, from a reference in the same supercell. Our own code aligns each cell with the perfect one by its far atoms' core levels, and takes out the potential of a charged defect's images, as Kumagai and Oba's point charges (Phys. Rev. B 89, 195205) in the crystal's calculated static permittivity. Bader charges are from critic2, with the smooth valence density summed in the whole density's basins, so they can differ from all-electron ones. The warm-ups start from neutral atoms' density, which in a charged cell draws a harmless warning from VASP's mixer (BRMIX).", "definitions": "A positive shift is to a higher binding energy. It's that between two peaks of one sample, with one Fermi level, in the limit of few defects. A defect that moves the Fermi level also moves all the peaks together, which isn't counted. A charged defect's own potential is counted, with no screening by free carriers or by a nearby defect of the other sign. The initial-state part is from the Kohn–Sham core level in the ground state, and the screening part is the rest, which is negative where the electrons screen the hole better than at the reference. The final state is the one that an SCF with a closed shell reached, and there are no satellites, widths or intensities. Few atoms lie beside a dilute defect, so a shift doesn't show that its peak could be seen. A small v is a vacancy.", "lab_check": "This method missed its lab check, whose mark was a mean miss of 25%. On 36 shifts of a host's atom with one or two known bonds changed, r²SCAN's mean miss was 0.63 eV, or 56% of the measured shifts' mean size (59% in HSE06 and 52% in PBEsol). Of the 34 that were measured at 0.3 eV or more, it gave 33 the right sign and 1 almost no shift, but it gave the smaller shift of Si–H in silicon the wrong sign. All are lines of O, C, Si, Ge or As, so no metal's line was checked, and none was measured at a lone defect in a bulk crystal. They are of the same bond at a surface, at an interface or in a film, where its strain, screening and charge differ. Our shift was too large in 13 of the 14 where our defect was charged (mostly O–H), and too small in 15 of the 22 where it was neutral. On 6 shifts between two forms of a guest, mostly in heavily doped or implanted samples, r²SCAN's mean miss was 2.55 eV (89%), with every sign right. Most of that miss is from two shifts in SiO₂ between forms of opposite charge, which it made about 2.5 times too large.", "known_error": "In our tests in r²SCAN, a cell about twice as large moved 35 shifts at 16 charged defects by a mean 0.02 eV (1.5% of their mean size) and at most 0.08, and 12 shifts at 6 neutral ones by a mean 0.04 eV (6%) and at most 0.15, at a deep defect in silicon. A cutoff of 600 eV with harder PAW files for the light elements moved 20 shifts by a mean 0.01 eV (0.7%). Like atoms' core levels in the perfect cells differ by up to 0.04 eV, and mostly by under 0.01, so a shift of under 0.1 eV means little. Searching 61 defects again, with three times the random moves, found a lower state at 7 of their 183 stable charges (4%).", "notes": ["In our tests on a few gas molecules, the frozen core of this PAW file for Al put two Al 2p shifts a mean 0.15 eV (12%) off all-electron ΔSCF's in PySCF.", "In our tests on a few gas molecules, the frozen core of this PAW file for S made S 2p shifts about 6% larger than all-electron ΔSCF's in PySCF."], "lines": [{"line": "Al 2p", "atom": "Al1", "which": "the defect's own Al", "neighbours_in_r²SCAN": "4 S at 2.32 to 2.80 Å and 1 Al at 2.56 Å", "against": "the line of Al_Zn(+1) in the same crystal", "shift_eV": {"r²SCAN": -1.57, "HSE06": -1.53, "PBEsol": -1.39}, "agreement_between_methods": "The three methods agree on the sign. They span 0.18 eV, or 12% of their mean size.", "parts_in_r²SCAN_eV": {"initial_state": -1.26, "screening": -0.31}, "alignment_and_images_included_in_r²SCAN_eV": -0.27, "reference_sites_in_r²SCAN": [{"neighbours": "4 S at 2.27 Å", "Bader_charge_e": 2.28}]}, {"line": "S 2p", "atom": "S7", "which": "the S whose bonds the defect changes most, or one of several such, which is on or near a site of its own, 2.4 Å from the nearest part of the defect", "neighbours_in_r²SCAN": "2 Zn at 2.32 Å and 2 Al at 2.38 to 2.39 Å", "against": "the line of S in the perfect crystal", "shift_eV": {"r²SCAN": -0.29, "HSE06": -0.3, "PBEsol": -0.28}, "agreement_between_methods": "The three methods agree on the sign. They span 0.02 eV, or 7% of their mean size.", "parts_in_r²SCAN_eV": {"initial_state": -0.16, "screening": -0.13}, "alignment_and_images_included_in_r²SCAN_eV": 0.04, "reference_sites_in_r²SCAN": [{"neighbours": "4 Zn at 2.33 Å", "Bader_charge_e": -0.94}]}], "structure_in_r²SCAN": {"shape": "One Al lies 0.74 Å from a 4-fold site of Zn, with 4 S at 2.32 to 2.80 Å and 1 Al at 2.56 Å. One Al lies 0.69 Å from a 4-fold site of Zn, with 4 S at 2.32 to 2.73 Å and 1 Al at 2.56 Å. Those two atoms are 2.56 Å apart.", "largest_force_eV_per_Å": 0.01, "triplet_above_the_closed_shell_at_this_structure_and_k_point_eV": 1.59, "nearest_and_most_shifted_atoms": {"columns": "atom, x, y and z (Å from the defect's middle), and initial-state shift (eV; Al 2p, S 2p and Zn 2p) from its own site in the perfect crystal, or for one of the defect's own atoms from its reference", "rows": ["Al1 0.905 0.905 -0.009 -1.26", "Al2 -0.905 -0.905 0.009 -1.24", "S3 2.790 0.013 -1.019 +0.08", "S4 0.013 2.790 -1.019 +0.08", "S5 -2.768 0.015 -1.022 +0.08", "S6 0.015 -2.768 -1.022 +0.08", "S7 0.018 0.018 2.013 -0.16", "S8 -2.509 -2.508 1.537 -0.10", "S9 2.548 2.548 1.546 -0.17", "Zn10 1.339 -1.315 -2.320 -0.05", "Zn11 -1.315 1.339 -2.320 -0.05", "S12 0.014 0.014 -3.713 +0.00", "Zn13 1.379 -4.064 0.385 +0.08", "Zn14 -4.064 1.379 0.385 +0.08", "Zn15 4.093 -1.347 0.387 +0.07", "Zn16 -1.347 4.093 0.387 +0.07"]}, "references": {"Al_Zn(+1)": "One Al lies on a 4-fold site of Zn, with 4 S at 2.27 Å."}, "primitive_cell_Å": ["2.6951 -2.6951 0.0000", "-2.6951 0.0000 -2.6951", "2.6951 2.6951 0.0000"], "supercell_matrix": [[-3, 0, 3], [-3, 0, -3], [-3, -6, -3]], "nearest_image_Å": 16.2}, "run_times": ["r²SCAN relaxation in VASP, with core levels and a triplet's single point, 2 runs (216 atoms): 1,854 to 3,004 s each on 16 vCPUs (AMD EPYC).", "r²SCAN relaxation of the perfect cell in VASP, with core levels (216 atoms): 794 s on 16 vCPUs (Intel Xeon).", "r²SCAN single point in VASP, and its Bader charges in critic2, 3 runs (216 atoms): 896 to 1,267 s each on 16 vCPUs (Intel Xeon).", "r²SCAN single points without a core hole and with each, in VASP, from a semilocal warm-up, 3 runs (216 atoms): 1,423 to 2,840 s each on 16 vCPUs (AMD EPYC).", "HSE06 single point without a core hole, in VASP, from a semilocal warm-up, 3 runs (216 atoms): 3,284 to 4,775 s each on 16 vCPUs (AMD EPYC).", "HSE06 single point with a core hole, in VASP, from a semilocal warm-up, 4 runs (216 atoms): 3,046 to 5,484 s each on 16 vCPUs (AMD EPYC, Intel Xeon).", "PBEsol single points without a core hole and with each, in VASP, from a semilocal warm-up, 3 runs (216 atoms): 1,099 to 1,432 s each on 16 vCPUs (AMD EPYC).", "PBEsol single point without a core hole, in VASP, from a semilocal warm-up (216 atoms): 475 s on 16 vCPUs (AMD EPYC)."]}